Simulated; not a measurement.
{"formula": "Nb8W", "space_group": "I4/mmm", "property": "orbital make-up of the electronic states", "method": {"name": "r²SCAN, with Löwdin's projections of the states", "program": "our DFT code", "known_error": "In our tests on 61 crystals, our DFT code and VASP agreed within 0.05 eV on a centre and 1 point on a share nine times in ten, but another choice of orbitals often changes a share by 10 to 60% of itself, and typically moves a centre by 0.1 eV, or by 0.3 for an early metal's d and 0.7 for a metal's p."}, "notes": ["Our DFT code projects the states on free atoms' orbitals, made orthogonal by Löwdin's method, and our own script averages over energy, so counts and shares are approximate.", "A shell's centre is the mean energy of the middle 80% of its filled states, over all its element's atoms, and its marks are the means around their 10% and 90% points. Its count includes its share of the bonds, so a formally empty shell has one too.", "Energies are from the Fermi level, and states are counted down to −17 eV. A shell may have gaps between its marks, so its centre is a mean and needn't be a level. Weight in a distant band can pull a mark far out, and the centre too.", "Densities of states are of both spins, and are converged to about 5%, except beside narrow peaks and in dips. Those at the Fermi level are averaged over about 0.1 eV, so beside a steep edge they take in its tail.", "The rest of the states lies in shells that aren't named, such as most elements' outer s, or in no orbital, as between the atoms. Most metals' empty p shells aren't projected on, so their neighbours' counts and shares take in part of that weight.", "These states are calculated without spin–orbit coupling, which would split W 5d."], "structure": {"cell": {"a": 9.873, "c": 3.279}, "sites": [["Nb", "8h", 0.3368, 0.3368, 0], ["Nb", "8i", 0.3331, 0, 0], ["W", "2a", 0, 0, 0]], "relaxed_in": "r²SCAN", "starting_structure": "a calculated one from the Alexandria database"}, "values": {"filled_shells": {"Nb 4d": {"electrons_per_atom": 4.2, "centre_eV": -1.7, "lower_mark_eV": -3.4, "upper_mark_eV": -0.3}, "W 5d": {"electrons_per_atom": 4.9, "centre_eV": -1.97, "lower_mark_eV": -3.5, "upper_mark_eV": -0.4}}, "states_at_the_fermi_level_per_eV_per_atom": 1.23, "mean_states_per_eV_per_atom_in_ranges_from_the_fermi_level": {"−1.5 to 0 eV": 1.41, "−0.3 to 0 eV": 1.55, "0 to 0.3 eV": 1.07, "0 to 1.5 eV": 0.59}, "shares_at_the_fermi_level_percent": {"Nb 4d": 79, "W 5d": 7, "the rest": 14}, "states_at_the_fermi_level_per_eV_per_atom_of_its_element": {"Nb 4d": 1.09, "W 5d": 0.82}}, "ground_state": {"method": "r²SCAN", "program": "our DFT code", "energy_above_hull_meV_per_atom": 6, "magnetic_order": "none"}, "notes_on_the_results": {"notes": ["Within 1.5 eV of the Fermi level the density of states, per eV and atom and averaged over about 0.1 eV, is highest (1.80) at −0.30 eV. It stays above half of that from −1.93 to +0.28 eV. Within 1.5 eV of the Fermi level it is lowest (0.39) at +0.80 eV."]}, "run_times": {"this_property": ["Our DFT code, r²SCAN single point with density of states (9 atoms, 11×11×11 k-mesh, 21×21×21 k-mesh for the density of states): 36 s on 16 vCPUs (AMD EPYC)."]}}